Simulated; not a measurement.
{"series": "Hf(CH3)2* + H* → Hf(CH3)* + CH4*, on the clean faces of conductors", "what_changes": "the face", "about": "These values are gathered from the members' own records, and the series may have further members that aren't given here. A pair of members is compared in the methods that have both. The methods disagree on it if two put it in opposite orders, each by more than any stated margin, and it's otherwise too close to tell if one is within that margin. Signs are counted likewise. A percentage is null where the mean size is within the margin. Agreement between methods doesn't show that they're right.", "quantities": [{"quantity": "the reaction's energy, in eV", "methods_and_checks": ["Plane-wave PAW DFT. rev-vdW-DF2 made the structures and vibrations, from starts that learned potentials proposed, and r²SCAN+rVV10, optB88-vdW and RPBE are single points on those structures. optB88-vdW is close kin to rev-vdW-DF2, so their agreement shows little, and RPBE has no dispersion, so it binds large fragments too weakly. A star marks what is adsorbed. Each fragment is alone in its cell on a clean face, where a film that grows is crowded and rough. Energies are electronic, with no zero-point energy unless they say so. Against 9 binding energies of H, O and small molecules on Ru, Rh and Ir, derived from measurements, the mean absolute error was 0.33 eV (29% of the mean size) in rev-vdW-DF2, 0.49 (43%) in r²SCAN+rVV10, 0.33 (29%) in optB88-vdW and 0.29 (25%) in RPBE. In rev-vdW-DF2, all of them were too strong. RPBE's error is mostly that of NH₃ and two alkanes, which it binds too weakly or not at all. In rev-vdW-DF2, 7 differences between them of over 0.2 eV (0.61 on average) were 25% off, and 100% had the right sign. So rev-vdW-DF2 missed our pass mark (0.2 eV and 25%, with differences under 50% off and 85% right in sign). Trends between faces are barely tested. No measured case had a halogen, a precursor or a large ligand, or was on Mo or a compound. In all 26 whole reactions that were checked against tabulated enthalpies (of metal halides, carbonyls and RuO₄), all four methods put the way from the gaseous precursor to the film too far uphill, by a mean 1.6 to 1.9 eV a molecule (47% to 57% of the mean size). Their spread doesn't show this error, and how it's shared among the steps is unknown."], "members": [{"member": "HfN(100)", "rev-vdW-DF2": 1.09, "r²SCAN+rVV10": 1.31, "optB88-vdW": 1.16, "RPBE": 0.97}, {"member": "HfSi(210)", "rev-vdW-DF2": 0.43, "r²SCAN+rVV10": 0.56, "optB88-vdW": 0.42, "RPBE": 0.28}], "agreement": {"margin": 0.05, "all methods but RPBE": {"on_each_member's_sign": {"agree": 2, "disagree": 0}, "on_each_pair's_order": {"agree": 1, "disagree": 0}}, "all methods": {"on_each_member's_sign": {"agree": 2, "disagree": 0}, "on_each_pair's_order": {"agree": 1, "disagree": 0}}, "r²SCAN+rVV10 against rev-vdW-DF2": {"on_each_member's_sign": {"agree": 2, "disagree": 0}, "on_each_pair's_order": {"agree": 1, "disagree": 0}, "mean_difference": 0.175, "mean_absolute_difference_as_percent_of_the_mean_size": 23.0, "mean_absolute_difference_in_changes_between_members_as_percent_of_their_mean_size": 13.6}, "optB88-vdW against rev-vdW-DF2": {"on_each_member's_sign": {"agree": 2, "disagree": 0}, "on_each_pair's_order": {"agree": 1, "disagree": 0}, "mean_difference": 0.03, "mean_absolute_difference_as_percent_of_the_mean_size": 5.3, "mean_absolute_difference_in_changes_between_members_as_percent_of_their_mean_size": 12.1}, "RPBE against rev-vdW-DF2": {"on_each_member's_sign": {"agree": 2, "disagree": 0}, "on_each_pair's_order": {"agree": 1, "disagree": 0}, "mean_difference": -0.135, "mean_absolute_difference_as_percent_of_the_mean_size": 17.8, "mean_absolute_difference_in_changes_between_members_as_percent_of_their_mean_size": 4.5}}}, {"quantity": "the barrier, as the rise from the reactants to the highest of them, the top and the products, in eV", "methods_and_checks": ["Plane-wave PAW DFT. rev-vdW-DF2 made the structures and vibrations, from starts that learned potentials proposed, and r²SCAN+rVV10, optB88-vdW and RPBE are single points on those structures. optB88-vdW is close kin to rev-vdW-DF2, so their agreement shows little, and RPBE has no dispersion, so it binds large fragments too weakly. A star marks what is adsorbed. Each fragment is alone in its cell on a clean face, where a film that grows is crowded and rough. Energies are electronic, with no zero-point energy unless they say so. Against 15 barriers of small molecules on Ru, Rh, Ir and NiAl, derived from measurements (three are those of functionals that match molecular beams, one of them RPBE), the mean absolute error was 0.41 eV (46% of the mean size) in rev-vdW-DF2, 0.50 (55%) in r²SCAN+rVV10, 0.35 (39%) in optB88-vdW and 0.16 (18%) in RPBE. On average rev-vdW-DF2 put the 7 from the gas 0.56 eV (77%) too low, the 5 splittings on the surface 0.29 eV (31%) too low and the 3 recombinations 0.28 eV (22%) too high. In rev-vdW-DF2, 29 differences between them of over 0.2 eV (0.87 on average) were 58% off, and 86% had the right sign. So rev-vdW-DF2 missed our pass mark (0.2 eV and 25%, with differences under 50% off and 85% right in sign). RPBE met it. Trends between faces are barely tested. No measured case had a halogen, a precursor or a large ligand, or was on Mo or a silicide. In all 26 whole reactions that were checked against tabulated enthalpies (of metal halides, carbonyls and RuO₄), all four methods put the way from the gaseous precursor to the film too far uphill, by a mean 1.6 to 1.9 eV a molecule (47% to 57% of the mean size). Their spread doesn't show this error, and how it's shared among the steps is unknown."], "members": [{"member": "HfN(100)", "note": "On the lowest proposed path DFT couldn't converge this step's saddle, so the barrier is only an estimate, which may be too high or too low.", "rev-vdW-DF2": 1.24, "r²SCAN+rVV10": 1.61, "optB88-vdW": 1.32, "RPBE": 1.05}, {"member": "HfSi(210)", "note": "The minimum just before the top, with the reactants side by side, lies 0.54 eV below them apart, so the barrier from there is that much higher.", "rev-vdW-DF2": 0.97, "r²SCAN+rVV10": 1.02, "optB88-vdW": 1.01, "RPBE": 0.94}], "agreement": {"margin": 0.05, "all methods but RPBE": {"on_each_member's_sign": {"agree": 2, "disagree": 0}, "on_each_pair's_order": {"agree": 1, "disagree": 0}}, "all methods": {"on_each_member's_sign": {"agree": 2, "disagree": 0}, "on_each_pair's_order": {"agree": 1, "disagree": 0}}, "r²SCAN+rVV10 against rev-vdW-DF2": {"on_each_member's_sign": {"agree": 2, "disagree": 0}, "on_each_pair's_order": {"agree": 1, "disagree": 0}, "mean_difference": 0.21, "mean_absolute_difference_as_percent_of_the_mean_size": 19.0, "mean_absolute_difference_in_changes_between_members_as_percent_of_their_mean_size": 118.5}, "optB88-vdW against rev-vdW-DF2": {"on_each_member's_sign": {"agree": 2, "disagree": 0}, "on_each_pair's_order": {"agree": 1, "disagree": 0}, "mean_difference": 0.06, "mean_absolute_difference_as_percent_of_the_mean_size": 5.4, "mean_absolute_difference_in_changes_between_members_as_percent_of_their_mean_size": 14.8}, "RPBE against rev-vdW-DF2": {"on_each_member's_sign": {"agree": 2, "disagree": 0}, "on_each_pair's_order": {"agree": 1, "disagree": 0}, "mean_difference": -0.11, "mean_absolute_difference_as_percent_of_the_mean_size": 10.0, "mean_absolute_difference_in_changes_between_members_as_percent_of_their_mean_size": 59.3}}}]}